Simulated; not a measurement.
{"formula": "K2TlAgBr4", "space_group": "Cmcm", "property": "orbital make-up of the electronic states", "method": {"name": "r²SCAN+rVV10, with Löwdin's projections of the states", "program": "our DFT code", "known_error": "In our tests on 61 crystals, our DFT code and VASP agreed within 0.05 eV on a centre and 1 point on a share nine times in ten, but another choice of orbitals often changes a share by 10 to 60% of itself, and typically moves a centre by 0.1 eV, or by 0.3 for an early metal's d and 0.7 for a metal's p."}, "notes": ["Our DFT code projects the states on free atoms' orbitals, made orthogonal by Löwdin's method, and our own script averages over energy, so counts and shares are approximate.", "A shell's centre is the mean energy of the middle 80% of its filled states, over all its element's atoms, and its marks are the means around their 10% and 90% points. Its count includes its share of the bonds, so a formally empty shell has one too.", "Energies are from the valence-band top, and states are counted down to −12 eV, or −17 for K 3p, Tl 6s, Tl 6p and Br 4p. A shell may have gaps between its marks, so its centre is a mean and needn't be a level. Weight in a distant band can pull a mark far out, and the centre too.", "The shares of the highest filled and the lowest empty state are means over any states that are degenerate with them. Those within 0.3 eV can differ, since a flatter band nearby can outweigh that state.", "These states are calculated without spin–orbit coupling, which would split Br 4p and Tl 6p.", "The remaining notes are on the crystal's structure and ground state.", "r²SCAN+rVV10 puts Cu's and Ag's filled d levels too high, so such a compound's gap is typically 1 to 2 eV too narrow, and can close.", "With spin–orbit coupling a gap in r²SCAN+rVV10 is usually too narrow, so it needn't be nearer the real one than the gap without."], "caution": "Some of these results are doubtful; see the notes after them.", "structure": {"cell": {"a": 4.534, "b": 14.813, "c": 15.856}, "sites": [["K", "8f", 0, 0.3675, 0.0575], ["Tl", "4c", 0, 0.1206, 0.25], ["Ag", "4c", 0, 0.85, 0.25], ["Br", "4a", 0, 0, 0], ["Br", "4c", 0, 0.4486, 0.25], ["Br", "8f", 0, 0.2752, 0.6261]], "relaxed_in": "r²SCAN+rVV10", "starting_structure": "a calculated one from the Alexandria database"}, "values": {"filled_shells": {"K 3p": {"electrons_per_atom": 6.0, "centre_eV": -11.9, "lower_mark_eV": -12.1, "upper_mark_eV": -11.7}, "Tl 6s": {"electrons_per_atom": 2.0, "centre_eV": -3.5, "lower_mark_eV": -4.4, "upper_mark_eV": -0.5}, "Tl 6p": {"electrons_per_atom": 0.8, "centre_eV": null, "lower_mark_eV": null, "upper_mark_eV": -0.9}, "Ag 4d": {"electrons_per_atom": 9.9, "centre_eV": -2.0, "lower_mark_eV": -3.1, "upper_mark_eV": -0.4}, "Br 4p": {"electrons_per_atom": 5.6, "centre_eV": -1.28, "lower_mark_eV": -3.0, "upper_mark_eV": -0.3}}, "shares_within_0.3_eV_of_the_valence_band_top_percent": {"Br 4p": 69, "Ag 4d": 25, "Tl 6s": 3, "the rest": 1}, "shares_within_0.3_eV_of_the_conduction_band_bottom_percent": {"Tl 6p": 41, "Br 4p": 13, "Tl 6s": 1, "the rest": 45}, "shares_of_the_highest_filled_state_percent": {"Br 4p": 65, "Ag 4d": 23, "Tl 6s": 10, "the rest": 1}, "shares_of_the_lowest_empty_state_percent": {"Tl 6p": 39, "Br 4p": 14, "the rest": 47}}, "ground_state": {"method": "r²SCAN+rVV10", "program": "our DFT code", "energy_above_hull_meV_per_atom": 45, "magnetic_order": "none"}, "notes_on_the_results": {"notes": ["Part of Tl 6p lies far down, among the s bands, which pull its lower mark down to −13.9 eV, and can pull its centre too, which comes out at −3.56 eV, so neither is given as a value.", "The highest energy at which K 3p holds most of the states is −11.64 eV, and the next band begins 1.65 eV above that.", "The rest of the states lies in shells that aren't named, such as most elements' outer s, or in no orbital, as between the atoms. At the conduction-band bottom it is so large that the named shells are a poor description. Most metals' empty p shells aren't projected on, so their neighbours' counts and shares take in part of that weight."]}, "run_times": {"this_property": ["Our DFT code, r²SCAN+rVV10 single point with density of states (16 atoms, 108 k-points, 676-point k-mesh for the density of states): 78 s on 16 vCPUs (Intel Xeon)."]}}